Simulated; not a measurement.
{"formula": "Ba2MgAg", "space_group": "Cmcm", "property": "optical response and colour of a metal", "method": {"name": "r²SCAN", "program": "dft", "known_error": "In our tests on 21 metals, its reflectance near 633 nm missed the measured one by 4 percentage points in the median, but by 19 to 28 in copper, TiN and AuAl₂, and in an earlier test by 38 in VN."}, "notes": ["The spectrum is that of independent particles, without local fields or spin–orbit coupling. The free electrons' damping isn't calculated, but taken as 0.1 eV. The transitions between bands are smeared by 0.1 eV, and their lifetimes, which would smooth peaks and dips, are left out.", "A reflectance is a flat surface's at normal incidence, and the colour is that of its mirror reflection in daylight. They and ε are means over polarisations. The film is free-standing and has that mean ε, and the sunlight is AM1.5G. The sphere is far smaller than the wavelength, and a value for a range is a mean over photon energy.", "r²SCAN puts the filled d bands of Ag too high, so any transitions from them begin too low, in a true metal by some tenths of an eV.", "The lowest plasmon is taken as the first energy at which ε₁ rises through zero with an ε₂ under 2, or under 5 if that zero is sharp. The strongest peak of energy loss can lie far higher."], "values": {"unscreened_plasma_energy_of_free_electrons_eV": 2.94, "least_unscreened_plasma_energy_over_polarisations_eV": 2.88, "polarisation_of_plasmon_and_onset": "none, as they are those of the mean ε", "lowest_plasmon_eV": 7.8, "interband_onset_eV": null, "reflectance_percent": {"450 nm": 57, "550 nm": 63, "633 nm": 60, "650 nm": 60}, "permittivity_at_633_nm": {"ε1": -6.5, "ε2": 14}, "interband_ε2": {"0.5 eV": 60, "0.75 eV": 42, "1 eV": 27, "1.25 eV": 21, "1.5 eV": 17, "2 eV": 13, "3 eV": 4.6, "5 eV": 3.3}, "plasmonic_quality_−ε1/ε2_at_633_nm": 0.48, "colour_CIELAB": {"L*": 83, "a*": -3, "b*": 4, "C*": 5}, "sunlight_absorbed_by_an_opaque_piece_percent": 37, "daylight_through_a_10_nm_film_percent": 36, "width_of_hyperbolic_range_eV": 0.0, "absorption_of_a_small_sphere_in_water_um2_per_um3": {"400 to 700 nm": 33, "700 to 1350 nm": 7.0}, "mean_interband_ε2_from_800_to_2500_nm": 31}, "structure": {"cell": {"a": 10.569, "b": 8.36, "c": 6.658}, "sites": [["Ba", "8g", 0.179, 0.358, 0.25], ["Mg", "4a", 0, 0, 0], ["Ag", "4c", 0, 0.72, 0.25]], "relaxed_in": "r²SCAN", "starting_structure": "a guess, made by putting other elements into another crystal's structure, and relaxing or resizing it with learned potentials"}, "ground_state": {"method": "r²SCAN", "program": "dft", "energy_above_hull_meV_per_atom": 41, "magnetic_order": "none"}, "notes_on_the_results": {"notes": ["The free electrons' plasma energy is 2.94 eV (2.9 along a, 3.0 along b and 2.9 along c). With the transitions between bands, the lowest plasmon lies at 7.80 eV, where the mean ε₁ rises through zero and ε₂, with the free electrons' part, is 0.62. By axis, the lowest plasmons are: 7.94 eV (a zero at 1.46 eV is too damped) along a, 7.79 eV along b and 7.61 eV along c.", "The mean ε₂ of the transitions between bands is already over 1 at 0.3 eV, the lowest energy that is looked at, so no onset is given. A clear window, in which it stays under 1 just above the plasmon, is looked for only where the plasmon lies under 5 eV.", "At 633 nm, by axis, ε is −4.2 + 15i along a, −6.7 + 17i along b and −8.7 + 9.0i along c. Depending on the polarisation, it reflects 55% along a, 60% along b and 66% along c, a contrast of 10 points by the unrounded values.", "Between 0.5 and 5 eV, a small sphere of it in water absorbs with its most prominent peak at 3.84 eV, where its cross-section for each volume is 115 μm² per μm³ and ε is −2.4 + 2.3i for the polarisation that absorbs most. The sphere's plasmon needs ε₁ near −3.5 and a small ε₂.", "From 7.61 eV to 7.93 eV, ε₁ is negative for one polarisation and positive for another, and that is the widest of several such stretches. But to count as hyperbolic it has to be larger in size than ε₂ in both, and no such range is 0.05 eV wide. Within that stretch it comes nearest at 7.81 eV, where ε is −0.08 + 0.59i along a, 0.01 + 0.64i along b and 0.09 + 0.63i along c."]}, "run_times": {"this_property": ["r²SCAN single point with independent-particle optics (8 atoms, 192 k-points, 48-point k-mesh for the optics, 148 bands, k·p interpolation between the k-points): 54 s on 4 vCPUs (AMD EPYC)."]}}